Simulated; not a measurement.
{"material": "amorphous SiO₂/largely crystalline HfO₂ with an oxide layer of 75% Ga and 25% La", "family": "dipole layers between amorphous silica and largely crystalline hafnia", "design": {"dopant": "Ga", "codopant": "La", "share": 25}, "added_cations_1e14_per_cm2": {"Ga": 5.44, "La": 1.81}, "method": "Learned potentials made this structure. NEP89 quenched the two films, and PET-MAD relaxed them, and then, with every mass set to 25 u, melted the middle of the stack at 5000 K, held it at 3200 K for 4.5 ps, cooled it to 1400 K in 9 ps and then to 100 K, and relaxed it. r²SCAN at 500 eV (PAW, Γ point, dipole correction) then relaxed it for up to 12 steps, towards 0.12 eV/Å. Atoms tagged 0 stayed where the potentials put them, and those tagged 2 moved as one body. The undoped stacks' and crystalline oxides' values were calculated beforehand in the DFT code, with the same PAW files. A threshold shift is the vacuum step of a blank, which is the same stack with a layer of HfO₂, less this stack's.", "check_against_measurements": "This method missed its check: for six elements, differences between mean shifts were 0.32 V off, where 0.25 was allowed and predicting no change gives 0.44. That supports a large change's direction, and not its size. The other quantities are unchecked. No measured shift was compared for Ga.", "limits": "There is no silicon channel, gate metal or fixed charge, and the layer was put at the interface by hand. The potentials have no explicit long-range electrostatics. PET-MAD's energies favour large dipoles more than r²SCAN's do, so it probably exaggerates differences between layers. The slab's free faces can set its gap. The melt's height is fixed by an assumed volume for each oxide, which the added thickness mostly repeats.", "note": "This is one small glass. Its step scatters from glass to glass by 0.6 to 1.2 V, depending on the layer, so only the mean of many is a prediction. A state's shares are as the DFT code divides it among the atoms, and another division would give other shares.", "zero_of_the_shifts": "The blank only adds HfO₂ to HfO₂, which should shift nothing, yet its vacuum step lies 0.26 ± 0.05 V from that of the stack with no layer, for an unknown cause. So the zero of these shifts is unsure by about that much, and those from the blank were mostly more negative than the measured ones. This layer's mean shift is negative from the blank and positive from the stack with no layer, so the calculation doesn't show which way it moves a threshold.", "threshold_shift_of_all_cells_V": {"mean": -0.151, "standard_error": 0.07, "cells": 128, "mean_from_the_stack_with_no_layer": 0.114}, "r2SCAN": {"vacuum_step_hafnia_less_silica_eV": 0.634, "slab_gap_eV": 3.351, "highest_filled_state_shares": {"O": 0.95, "Si": 0.0, "Hf": 0.05, "Ga": 0.0, "La": 0.0}, "lowest_empty_state_shares": {"O": 0.68, "Si": 0.19, "Hf": 0.01, "Ga": 0.12, "La": 0.01}, "threshold_shift_V": -1.929, "largest_force_left_eV_per_angstrom": 0.082, "dopants": {"Ga": {"effective_coordination_number": 4.02, "oxygen_bond_angstrom": 1.868, "share_of_its_oxygens_on_Si": 0.38, "share_of_its_oxygens_on_Hf": 0.56}, "La": {"effective_coordination_number": 5.91, "oxygen_bond_angstrom": 2.486, "share_of_its_oxygens_on_Si": 0.2, "share_of_its_oxygens_on_Hf": 0.8}}, "Si_O_Si_bridges": 41, "oxygens_on_one_Si": 13, "O_O_bonds": 0}, "structure_from_the_learned_potentials": {"cell_angstrom": [10.5, 10.5, 29.0], "elements": "O O Si O O O O Si O O O Si O O O Si O Si Si O O O O O O O Si O Si Si O O O Si O O Si O Si O Si O O O O Si O O Si O Si O O O O Si O O Si O O Si Si O O Si Si O Si Si O O O O Hf O O O O O O O O O Hf Hf O Hf Hf O O Hf O Hf O O O Hf O Hf Hf O O O O O O Hf Hf O O O Hf Hf O O Hf O Hf O O Hf O O O Hf O O O O Hf Hf O Hf O O O Hf O O O O Hf Hf Ga O Ga O O O O Ga O La La Ga O O Ga O O O O Ga", "tags": "10001001100001100100101100100110101011111001100111110011100001001111001122121112221222121112211211212121222122111212121122221221111222112111212111111111111111111111", "positions_angstrom": [[6.107, 8.723, 10.048], [10.329, 9.98, 5.56], [3.38, 1.358, 6.263], [6.757, 5.049, 8.457], [3.524, 9.268, 10.304], [6.169, 8.656, 5.76], [4.841, 9.188, 7.942], [7.32, 0.86, 13.413], [5.067, 1.583, 17.185], [3.032, 5.545, 5.335], [8.821, 7.913, 5.636], [7.364, 7.682, 6.303], [7.902, 3.769, 6.488], [7.812, 7.221, 10.505], [3.152, 2.091, 10.449], [0.332, 0.782, 6.378], [10.494, 8.426, 7.668], [4.192, 2.065, 9.259], [10.331, 9.633, 8.757], [9.469, 2.91, 8.484], [9.446, 4.14, 11.105], [4.723, 3.605, 9.084], [5.005, 4.269, 12.909], [5.208, 0.778, 9.593], [10.488, 4.592, 6.78], [1.016, 7.548, 5.369], [10.282, 3.459, 9.862], [3.54, 8.05, 5.997], [9.413, 3.357, 6.923], [6.235, 7.179, 10.985], [2.14, 2.69, 12.764], [0.295, 0.471, 7.982], [0.578, 2.219, 10.552], [10.304, 8.426, 6.038], [5.394, 5.978, 10.349], [1.853, 0.997, 5.942], [2.027, 9.35, 11.014], [5.82, 7.422, 12.492], [3.73, 2.057, 16.416], [6.907, 2.458, 13.213], [1.902, 1.841, 11.442], [9.912, 2.078, 6.056], [6.963, 6.157, 5.999], [6.575, 3.626, 10.823], [0.819, 4.591, 9.256], [3.625, 4.202, 6.101], [1.872, 6.428, 7.5], [7.531, 5.122, 12.652], [7.707, 8.388, 9.368], [3.397, 1.178, 15.117], [5.872, 4.541, 9.698], [1.926, 0.243, 11.825], [3.558, 1.579, 7.87], [3.666, 2.724, 5.411], [0.874, 9.386, 9.908], [4.817, 9.713, 9.462], [6.776, 0.453, 14.908], [4.324, 0.111, 5.796], [2.386, 6.914, 6.016], [5.187, 4.408, 6.468], [7.48, 7.823, 7.902], [1.196, 6.76, 12.731], [4.714, 9.126, 6.341], [2.556, 3.998, 7.324], [1.706, 8.02, 11.83], [9.235, 4.934, 12.543], [6.452, 3.812, 12.448], [0.814, 4.264, 17.761], [6.7, 4.818, 6.845], [1.29, 4.928, 7.736], [10.132, 6.318, 12.45], [8.796, 9.56, 9.375], [6.411, 5.731, 23.601], [1.161, 8.485, 21.84], [0.262, 8.382, 15.931], [1.153, 5.757, 21.649], [10.269, 1.958, 15.91], [8.214, 8.426, 17.814], [6.534, 8.029, 14.815], [4.665, 8.487, 21.829], [4.663, 0.512, 21.644], [6.411, 0.481, 23.596], [4.196, 6.298, 17.47], [2.908, 5.732, 23.595], [9.914, 9.605, 22.138], [8.159, 1.768, 23.233], [3.002, 4.651, 19.906], [8.16, 7.017, 23.231], [0.596, 2.268, 17.681], [2.855, 9.445, 19.686], [6.53, 4.998, 15.398], [4.661, 1.77, 23.227], [4.66, 3.236, 21.838], [3.926, 8.28, 18.205], [10.142, 7.049, 19.565], [9.911, 8.17, 23.665], [3.866, 8.994, 13.862], [8.319, 0.465, 19.311], [6.409, 8.172, 23.652], [8.15, 7.741, 19.612], [4.661, 7.022, 23.222], [0.972, 9.992, 14.626], [6.409, 2.922, 23.662], [5.085, 7.485, 19.536], [1.157, 3.233, 21.838], [9.908, 5.728, 23.601], [8.167, 8.482, 21.84], [0.96, 8.74, 19.365], [9.906, 4.352, 22.131], [9.907, 2.92, 23.658], [0.565, 9.395, 17.591], [6.179, 4.171, 20.164], [8.055, 4.19, 19.15], [2.907, 4.353, 22.131], [9.677, 9.501, 20.059], [2.914, 8.171, 23.652], [4.886, 5.558, 19.357], [9.914, 0.479, 23.61], [3.006, 4.179, 13.762], [7.335, 6.041, 18.97], [2.908, 2.921, 23.658], [2.914, 9.604, 22.127], [8.166, 0.506, 21.653], [4.662, 5.757, 21.645], [9.858, 4.395, 20.012], [1.159, 1.768, 23.23], [2.915, 0.48, 23.594], [2.664, 8.576, 16.212], [7.814, 0.554, 17.357], [9.132, 9.412, 15.417], [10.269, 4.649, 15.819], [6.411, 4.353, 22.132], [8.157, 3.228, 21.838], [1.158, 7.019, 23.229], [4.225, 6.034, 14.652], [5.32, 9.194, 17.16], [8.158, 5.756, 21.649], [1.075, 5.483, 19.416], [4.016, 3.5, 15.65], [2.047, 7.117, 18.742], [1.156, 0.51, 21.649], [7.271, 2.203, 19.239], [6.417, 9.605, 22.127], [7.175, 9.375, 16.438], [3.179, 7.465, 14.83], [5.513, 4.076, 17.89], [4.921, 5.019, 16.374], [1.581, 4.486, 15.082], [2.587, 1.966, 17.586], [10.101, 6.53, 16.176], [6.923, 9.556, 19.965], [5.693, 9.097, 13.549], [8.926, 0.861, 13.323], [4.975, 2.083, 19.476], [7.023, 2.565, 16.29], [6.133, 6.291, 14.187], [8.731, 3.867, 17.264], [2.234, 5.562, 12.538], [2.746, 10.067, 14.953], [6.488, 10.323, 12.462], [1.389, 7.322, 14.268], [9.525, 4.256, 13.964], [10.062, 1.508, 19.082], [9.946, 0.516, 14.783]]}, "structure_after_r2SCAN": {"cell_angstrom": [10.5, 10.5, 29.0], "elements": "O O Si O O O O Si O O O Si O O O Si O Si Si O O O O O O O Si O Si Si O O O Si O O Si O Si O Si O O O O Si O O Si O Si O O O O Si O O Si O O Si Si O O Si Si O Si Si O O O O Hf O O O O O O O O O Hf Hf O Hf Hf O O Hf O Hf O O O Hf O Hf Hf O O O O O O Hf Hf O O O Hf Hf O O Hf O Hf O O Hf O O O Hf O O O O Hf Hf O Hf O O O Hf O O O O Hf Hf Ga O Ga O O O O Ga O La La Ga O O Ga O O O O Ga", "tags": "10001001100001100100101100100110101011111001100111110011100001001111001122121112221222121112211211212121222122111212121122221221111222112111212111111111111111111111", "positions_angstrom": [[6.132, 8.728, 10.029], [10.329, 9.98, 5.56], [3.38, 1.358, 6.263], [6.757, 5.049, 8.457], [3.544, 9.327, 10.264], [6.169, 8.656, 5.76], [4.841, 9.188, 7.942], [7.6, 0.914, 13.289], [5.354, 1.713, 17.066], [3.032, 5.545, 5.335], [8.821, 7.913, 5.636], [7.364, 7.682, 6.303], [7.902, 3.769, 6.488], [7.852, 7.214, 10.456], [3.185, 2.057, 10.437], [0.332, 0.782, 6.378], [10.494, 8.426, 7.668], [4.218, 2.059, 9.254], [10.331, 9.633, 8.757], [9.469, 2.91, 8.484], [9.521, 4.138, 11.112], [4.723, 3.605, 9.084], [5.115, 4.182, 12.814], [5.27, 0.795, 9.547], [10.488, 4.592, 6.78], [1.016, 7.548, 5.369], [10.308, 3.45, 9.858], [3.54, 8.05, 5.997], [9.413, 3.357, 6.923], [6.293, 7.167, 10.983], [2.179, 2.725, 12.729], [0.295, 0.471, 7.982], [0.618, 2.209, 10.511], [10.304, 8.426, 6.038], [5.421, 5.979, 10.36], [1.853, 0.997, 5.942], [2.056, 9.375, 10.984], [5.965, 7.476, 12.483], [4.004, 2.149, 16.303], [7.14, 2.501, 13.134], [1.928, 1.85, 11.432], [9.912, 2.078, 6.056], [6.963, 6.157, 5.999], [6.678, 3.634, 10.762], [0.832, 4.589, 9.246], [3.625, 4.202, 6.101], [1.872, 6.428, 7.5], [7.646, 5.168, 12.579], [7.717, 8.403, 9.36], [3.72, 1.29, 14.976], [5.884, 4.539, 9.704], [1.931, 0.256, 11.799], [3.558, 1.579, 7.87], [3.666, 2.724, 5.411], [0.883, 9.389, 9.892], [4.854, 9.733, 9.454], [7.005, 0.44, 14.749], [4.324, 0.111, 5.796], [2.386, 6.914, 6.016], [5.187, 4.408, 6.468], [7.48, 7.823, 7.902], [1.371, 6.759, 12.682], [4.714, 9.126, 6.341], [2.556, 3.998, 7.324], [1.808, 8.012, 11.743], [9.353, 4.962, 12.54], [6.597, 3.828, 12.395], [1.142, 4.417, 17.627], [6.7, 4.818, 6.845], [1.29, 4.928, 7.736], [10.301, 6.31, 12.419], [8.792, 9.585, 9.345], [6.788, 5.915, 23.47], [1.538, 8.669, 21.71], [0.573, 8.53, 15.858], [1.53, 5.941, 21.518], [10.53, 2.057, 15.816], [8.547, 8.511, 17.722], [6.865, 8.103, 14.726], [5.042, 8.671, 21.698], [5.041, 0.696, 21.513], [6.789, 0.665, 23.466], [4.54, 6.438, 17.356], [3.286, 5.916, 23.464], [10.291, 9.789, 22.007], [8.536, 1.952, 23.103], [3.383, 4.803, 19.768], [8.537, 7.201, 23.1], [0.882, 2.413, 17.554], [3.214, 9.587, 19.548], [6.748, 5.049, 15.27], [5.038, 1.954, 23.097], [5.037, 3.419, 21.708], [4.256, 8.415, 18.082], [10.507, 7.203, 19.475], [10.288, 8.354, 23.535], [4.163, 9.101, 13.762], [8.644, 0.593, 19.186], [6.786, 8.356, 23.522], [8.527, 7.848, 19.535], [5.038, 7.206, 23.092], [1.284, 10.121, 14.542], [6.786, 3.106, 23.531], [5.444, 7.654, 19.393], [1.534, 3.416, 21.707], [10.285, 5.912, 23.47], [8.544, 8.666, 21.71], [1.313, 8.888, 19.262], [10.283, 4.536, 22.0], [10.285, 3.104, 23.528], [0.882, 9.565, 17.496], [6.543, 4.314, 20.04], [8.423, 4.289, 19.089], [3.285, 4.537, 22.0], [10.033, 9.668, 19.928], [3.291, 8.355, 23.521], [5.286, 5.726, 19.224], [10.291, 0.663, 23.479], [3.165, 4.198, 13.679], [7.707, 6.148, 18.872], [3.286, 3.105, 23.527], [3.291, 9.788, 21.996], [8.544, 0.69, 21.522], [5.039, 5.941, 21.515], [10.238, 4.556, 19.888], [1.536, 1.952, 23.099], [3.292, 0.664, 23.464], [2.942, 8.667, 16.084], [8.134, 0.643, 17.214], [9.442, 9.523, 15.297], [10.494, 4.821, 15.783], [6.788, 4.537, 22.002], [8.534, 3.412, 21.707], [1.535, 7.203, 23.099], [4.462, 6.111, 14.537], [5.623, 9.32, 16.996], [8.535, 5.94, 21.518], [1.453, 5.626, 19.29], [4.181, 3.624, 15.581], [2.374, 7.274, 18.583], [1.534, 0.694, 21.518], [7.58, 2.328, 19.072], [6.795, 9.788, 21.996], [7.505, 9.438, 16.353], [3.432, 7.559, 14.684], [5.809, 4.194, 17.769], [5.148, 5.101, 16.264], [1.759, 4.617, 14.954], [2.854, 2.029, 17.453], [10.358, 6.696, 16.105], [7.278, 9.703, 19.848], [6.003, 9.244, 13.538], [9.204, 0.971, 13.23], [5.265, 2.28, 19.371], [7.35, 2.65, 16.222], [6.371, 6.403, 14.142], [9.056, 3.988, 17.181], [2.43, 5.589, 12.435], [3.062, 10.172, 14.865], [6.815, 10.356, 12.318], [1.627, 7.385, 14.18], [9.617, 4.325, 13.978], [10.344, 1.708, 18.967], [10.246, 0.63, 14.68]]}, "run_times": ["melt and quench of 2 cells with the learned potential PET-MAD, 64 runs (164 atoms): 2,254 to 5,695 s each on 4 vCPUs (AMD EPYC, Intel Xeon).", "r²SCAN relaxation, 128 runs (164 atoms): 129 to 1,368 s each on 16 vCPUs (AMD EPYC, Intel Xeon).", "HSE06 single point, 4 runs (164 atoms): 398 to 776 s each on 16 vCPUs (AMD EPYC)."]}